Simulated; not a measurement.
{"material": "amorphous Ga₀.₇Al₀.₃O₁.₅ on Si", "family": "amorphous insulators on silicon, germanium and other cubic channels", "design": {"channel": "Si", "host": "Ga", "guest": "Al", "share": 0.3, "nitrogen": 0}, "what": "one periodic stack of amorphous Ga₀.₇Al₀.₃O₁.₅ and Si(001), with two interfaces", "formula": "Al16Ga38O97Si88", "method": "A stack is periodic, with two abrupt interfaces on Si(001), and has no native oxide, interlayer, hydrogen or fixed charge. The insulator has just enough extra anions to take the electrons of the faces' cut bonds. The insulator was melted and quenched between the faces by the learned potential PET-MAD, with every mass set to 25 u, under restraints that keep the channel whole, its back bonds free of anions, the anions apart and the film unpolarised. Then r²SCAN relaxed it for up to about eight steps at one k-point, with the channel's inner planes held, and lined up the two sides by the potentials at their atoms. The insulator's edges are medians over 6 cells of the glass alone, which PET-MAD quenched and r²SCAN relaxed. They are from PBE0 with 1/ε∞ of exact exchange, in one snapshot of PET-MAD's zero-point and 300 K vibrations. The channel's edges are HSE06's at r²SCAN's lattice, with the valence edge raised as spin–orbit coupling raises r²SCAN's. The code is our DFT code, but for the channel's lattice and spin–orbit shift and the glass's ε∞, which are VASP's.", "check_against_measurements": {"summary": "This method failed its check, against internal photoemission from one group on 12 channels and photoemission from seven groups on silicon. Between channels, a change in the insulator's conduction edge over the channel's valence edge was 0.68 eV off (root mean square), where 0.5 was allowed and predicting no change gives 0.70. A change of insulator was 0.69 eV off for electrons, against 0.64, and 0.87 for holes, against 0.92. Without silica, both were about twice as far off as predicting no change. Against internal photoemission, the conduction edges of insulators other than silica lay 0.5 eV too low on silicon, on average, and 0.5 eV too high on germanium. Barriers for holes were 0.7 eV too high on average, and Al₂O₃'s and HfO₂'s on silicon 0.9 to 2.3 eV too high. Nine of the alloy channels weren't compared, SiGe among them. The channel's gap, which the barrier for electrons subtracts, is unchecked, as are the density, the permittivity and the bonds.", "properties": {}}, "caveats": ["The potential feels no long-range field, and it sets where the ions near the interface end up, and so the interface's dipole. Melting eight pairs again in r²SCAN moved their mean barriers by up to 0.7 eV, and the standard errors leave that out.", "A stack has a gap if r²SCAN gives it over 0.3 eV at its one k-point. The others are averaged in, and the mean is unsound if they are the majority.", "By our own rule, a cell is partly crystallised if its cations' strongest Bragg peak is over half a perfect crystal's. Glassy ones have 0.15 to 0.4 of it, and some lie between.", "The hybrid's gaps of these glasses can miss those of real films by about 2 eV either way. Silica's is 9.9 eV against a measured 8.9 (Afanas'ev and Stesmans, 2000)."], "this_stack": {"electron_barrier_ev": null, "hole_barrier_ev": null, "r2scan_gap_at_one_k_point_ev": 0.062}, "mean_of_all_stacks": {"electron_barrier_ev": null, "hole_barrier_ev": null, "percent_with_a_gap": 10.0}, "partly_crystallised": false, "strongest_bragg_peak_of_the_cations": 0.212, "mean_atom_of_the_channel_faces": {"bonds_to_insulator_anions": 2.0, "bonds_to_insulator_cations": 0.0, "bonds_along_the_face": 0.0, "share_with_under_four_bonds": 0.0}, "largest_force_left_ev_angstrom": 0.032, "quench_ps": 14.7, "structure_from_learned_potential": {"lattice_angstrom": [[10.88, 0.0, 0.0], [0.0, 10.88, 0.0], [0.0, 0.0, 33.352]], "sites_fractional": [["Si", 0.0271, 0.0205, 0.4066], ["Si", 0.2224, 0.238, 0.4094], ["Si", 0.0154, 0.4946, 0.4093], ["Si", 0.2979, 0.8014, 0.4155], ["Si", 0.5022, 0.0023, 0.3998], ["Si", 0.7082, 0.2028, 0.4145], ["Si", 0.5151, 0.5275, 0.4118], ["Si", 0.7299, 0.7283, 0.4119], ["Si", 0.1233, 0.3721, 0.3644], ["Si", 0.3693, 0.1339, 0.3664], ["Si", 0.1386, 0.877, 0.3691], ["Si", 0.3763, 0.6372, 0.3708], ["Si", 0.6213, 0.3709, 0.3733], ["Si", 0.8681, 0.1213, 0.3701], ["Si", 0.6318, 0.8682, 0.3657], ["Si", 0.8767, 0.6201, 0.3711], ["Si", 0.9933, 0.2466, 0.3267], ["Si", 0.2515, 0.0023, 0.3256], ["Si", 0.0025, 0.7496, 0.3295], ["Si", 0.2529, 0.5051, 0.3281], ["Si", 0.5005, 0.2552, 0.3273], ["Si", 0.7528, 0.9983, 0.3262], ["Si", 0.5, 0.7489, 0.326], ["Si", 0.7495, 0.4957, 0.3294], ["Si", 0.125, 0.125, 0.2854], ["Si", 0.375, 0.375, 0.2854], ["Si", 0.125, 0.625, 0.2854], ["Si", 0.375, 0.875, 0.2854], ["Si", 0.625, 0.125, 0.2854], ["Si", 0.875, 0.375, 0.2854], ["Si", 0.625, 0.625, 0.2854], ["Si", 0.875, 0.875, 0.2854], ["Si", 0.0, 0.0, 0.2447], ["Si", 0.25, 0.25, 0.2447], ["Si", 0.0, 0.5, 0.2447], ["Si", 0.25, 0.75, 0.2447], ["Si", 0.5, 0.0, 0.2447], ["Si", 0.75, 0.25, 0.2447], ["Si", 0.5, 0.5, 0.2447], ["Si", 0.75, 0.75, 0.2447], ["Si", 0.125, 0.375, 0.2039], ["Si", 0.375, 0.125, 0.2039], ["Si", 0.125, 0.875, 0.2039], ["Si", 0.375, 0.625, 0.2039], ["Si", 0.625, 0.375, 0.2039], ["Si", 0.875, 0.125, 0.2039], ["Si", 0.625, 0.875, 0.2039], ["Si", 0.875, 0.625, 0.2039], ["Si", 0.0, 0.25, 0.1631], ["Si", 0.25, 0.0, 0.1631], ["Si", 0.0, 0.75, 0.1631], ["Si", 0.25, 0.5, 0.1631], ["Si", 0.5, 0.25, 0.1631], ["Si", 0.75, 0.0, 0.1631], ["Si", 0.5, 0.75, 0.1631], ["Si", 0.75, 0.5, 0.1631], ["Si", 0.125, 0.125, 0.1223], ["Si", 0.375, 0.375, 0.1223], ["Si", 0.125, 0.625, 0.1223], ["Si", 0.375, 0.875, 0.1223], ["Si", 0.625, 0.125, 0.1223], ["Si", 0.875, 0.375, 0.1223], ["Si", 0.625, 0.625, 0.1223], ["Si", 0.875, 0.875, 0.1223], ["Si", 0.0041, 0.9971, 0.0825], ["Si", 0.2456, 0.254, 0.0816], ["Si", 0.9981, 0.5006, 0.0794], ["Si", 0.2509, 0.7502, 0.0804], ["Si", 0.4999, 0.9998, 0.0806], ["Si", 0.749, 0.2512, 0.0807], ["Si", 0.5017, 0.5002, 0.0816], ["Si", 0.7513, 0.7462, 0.0814], ["Si", 0.1228, 0.377, 0.038], ["Si", 0.3698, 0.1271, 0.0419], ["Si", 0.1259, 0.8749, 0.0394], ["Si", 0.3794, 0.6264, 0.0405], ["Si", 0.6243, 0.3769, 0.0391], ["Si", 0.8798, 0.1233, 0.0433], ["Si", 0.6264, 0.8706, 0.0411], ["Si", 0.8704, 0.6218, 0.0374], ["Si", 0.016, 0.2251, 0.9994], ["Si", 0.2302, 0.024, 0.9993], ["Si", 0.979, 0.7695, 0.9991], ["Si", 0.2712, 0.4876, 0.9994], ["Si", 0.4703, 0.2741, 0.0022], ["Si", 0.776, 0.9772, 0.0045], ["Si", 0.5216, 0.7311, 0.9982], ["Si", 0.7239, 0.5171, 0.9942], ["O", 0.2204, 0.3945, 0.8246], ["O", 0.4317, 0.1026, 0.7616], ["Ga", 0.7939, 0.7119, 0.7427], ["O", 0.5778, 0.7731, 0.8423], ["Ga", 0.7288, 0.5406, 0.6398], ["O", 0.3678, 0.6934, 0.6863], ["O", 0.5923, 0.1059, 0.6378], ["Ga", 0.9174, 0.8436, 0.4769], ["O", 0.4792, 0.2428, 0.6909], ["O", 0.9906, 0.5222, 0.5632], ["O", 0.2782, 0.6635, 0.8271], ["O", 0.949, 0.295, 0.6052], ["Ga", 0.2862, 0.7798, 0.5842], ["O", 0.3145, 0.4415, 0.678], ["O", 0.4019, 0.271, 0.8694], ["O", 0.661, 0.8967, 0.5812], ["O", 0.7796, 0.5652, 0.8734], ["O", 0.4489, 0.8189, 0.5791], ["Ga", 0.8733, 0.3315, 0.4821], ["O", 0.4115, 0.9038, 0.8797], ["Ga", 0.6553, 0.628, 0.842], ["Ga", 0.931, 0.8902, 0.6566], ["O", 0.5258, 0.5716, 0.5718], ["O", 0.6582, 0.7153, 0.7056], ["O", 0.5621, 0.9819, 0.8102], ["O", 0.9021, 0.0633, 0.8975], ["Al", 0.9143, 0.3239, 0.655], ["Al", 0.9514, 0.4717, 0.7773], ["O", 0.0467, 0.2868, 0.6837], ["Ga", 0.6263, 0.4617, 0.7795], ["O", 0.2413, 0.7704, 0.9071], ["Ga", 0.3588, 0.864, 0.6764], ["O", 0.4016, 0.0976, 0.5908], ["O", 0.6828, 0.6471, 0.7835], ["O", 0.9223, 0.9236, 0.5282], ["O", 0.0419, 0.021, 0.6664], ["O", 0.5618, 0.2989, 0.7965], ["Al", 0.7575, 0.42, 0.9015], ["O", 0.9908, 0.0723, 0.7476], ["Ga", 0.74, 0.0379, 0.9144], ["Al", 0.5174, 0.3571, 0.844], ["O", 0.9474, 0.2636, 0.9584], ["O", 0.7251, 0.4226, 0.5975], ["O", 0.4071, 0.9063, 0.4234], ["Al", 0.4486, 0.1873, 0.6384], ["O", 0.7882, 0.4212, 0.7909], ["Ga", 0.9791, 0.2154, 0.9075], ["O", 0.5437, 0.5083, 0.8285], ["O", 0.6248, 0.6261, 0.4235], ["Al", 0.5563, 0.4402, 0.5976], ["O", 0.7683, 0.936, 0.6676], ["O", 0.8655, 0.3175, 0.8771], ["O", 0.2437, 0.9185, 0.8063], ["Ga", 0.3553, 0.2518, 0.5647], ["Al", 0.9652, 0.596, 0.6901], ["O", 0.1688, 0.8319, 0.5516], ["Ga", 0.5943, 0.134, 0.781], ["O", 0.1211, 0.1312, 0.4193], ["O", 0.2535, 0.7685, 0.4606], ["Ga", 0.9405, 0.6324, 0.8658], ["Ga", 0.4991, 0.6704, 0.7241], ["Ga", 0.4764, 0.4097, 0.6911], ["O", 0.2919, 0.9788, 0.9582], ["O", 0.6223, 0.6257, 0.9849], ["O", 0.1903, 0.3223, 0.5711], ["Ga", 0.8397, 0.0288, 0.7733], ["O", 0.1232, 0.5838, 0.4257], ["O", 0.1227, 0.1238, 0.9883], ["O", 0.9588, 0.4185, 0.4465], ["O", 0.6959, 0.0848, 0.7365], ["O", 0.7619, 0.2355, 0.4585], ["O", 0.2322, 0.552, 0.9583], ["Al", 0.8963, 0.9299, 0.8642], ["O", 0.9869, 0.3115, 0.7953], ["Ga", 0.6182, 0.8274, 0.79], ["Ga", 0.2343, 0.2545, 0.8575], ["O", 0.9211, 0.7494, 0.6862], ["Ga", 0.8151, 0.8574, 0.5658], ["Ga", 0.8853, 0.6038, 0.5238], ["Al", 0.0506, 0.9283, 0.5624], ["Al", 0.9895, 0.1391, 0.6996], ["Al", 0.1483, 0.6524, 0.929], ["O", 0.8421, 0.1924, 0.6781], ["O", 0.8696, 0.4822, 0.6642], ["O", 0.258, 0.2984, 0.4515], ["Al", 0.57, 0.9333, 0.8626], ["O", 0.1031, 0.4496, 0.753], ["O", 0.5183, 0.214, 0.9612], ["O", 0.9562, 0.9857, 0.8178], ["O", 0.6176, 0.3464, 0.8864], ["O", 0.9641, 0.7916, 0.8717], ["O", 0.778, 0.7863, 0.4541], ["O", 0.0853, 0.5666, 0.8884], ["Al", 0.3568, 0.8647, 0.9298], ["O", 0.7786, 0.8624, 0.7695], ["O", 0.5726, 0.4817, 0.6521], ["O", 0.9502, 0.2675, 0.5301], ["O", 0.2306, 0.2617, 0.7365], ["O", 0.5889, 0.0792, 0.8907], ["O", 0.9472, 0.8733, 0.6021], ["O", 0.6996, 0.701, 0.626], ["Al", 0.1494, 0.3113, 0.7826], ["Ga", 0.2895, 0.8064, 0.8526], ["O", 0.2215, 0.5244, 0.5096], ["Ga", 0.2638, 0.5878, 0.655], ["O", 0.9003, 0.5811, 0.7387], ["O", 0.1874, 0.1688, 0.8096], ["O", 0.0327, 0.7137, 0.9584], ["Ga", 0.1851, 0.039, 0.6333], ["O", 0.8051, 0.4557, 0.5156], ["O", 0.9876, 0.96, 0.4486], ["Ga", 0.3736, 0.9434, 0.7694], ["Ga", 0.5993, 0.7184, 0.5749], ["Ga", 0.1526, 0.6446, 0.4751], ["O", 0.2508, 0.8783, 0.6331], ["O", 0.4763, 0.8045, 0.7581], ["O", 0.304, 0.9638, 0.717], ["Ga", 0.6994, 0.0926, 0.6809], ["O", 0.7134, 0.0425, 0.9663], ["O", 0.9943, 0.6955, 0.4939], ["O", 0.9993, 0.5695, 0.817], ["O", 0.7356, 0.9125, 0.8755], ["O", 0.5206, 0.5034, 0.7361], ["O", 0.1022, 0.0762, 0.5829], ["O", 0.6002, 0.0973, 0.423], ["O", 0.763, 0.4586, 0.9514], ["O", 0.1113, 0.5508, 0.6767], ["O", 0.8766, 0.8761, 0.9878], ["O", 0.4495, 0.3227, 0.6073], ["O", 0.4183, 0.3255, 0.523], ["Ga", 0.842, 0.2828, 0.8217], ["Ga", 0.1626, 0.499, 0.5614], ["O", 0.448, 0.4872, 0.4524], ["O", 0.5165, 0.8843, 0.6558], ["O", 0.1395, 0.214, 0.8975], ["Al", 0.0537, 0.2297, 0.5694], ["Ga", 0.8652, 0.3905, 0.5649], ["Ga", 0.515, 0.2179, 0.909], ["Ga", 0.1672, 0.3948, 0.7048], ["Ga", 0.519, 0.9695, 0.6018], ["Al", 0.6617, 0.8129, 0.6628], ["O", 0.3712, 0.3794, 0.9887], ["O", 0.7672, 0.706, 0.5468], ["O", 0.7607, 0.1415, 0.8079], ["O", 0.2968, 0.1393, 0.6591], ["Ga", 0.3398, 0.4057, 0.4832], ["O", 0.2462, 0.6116, 0.6], ["Ga", 0.3433, 0.1505, 0.7162], ["Ga", 0.1632, 0.5503, 0.8372], ["Ga", 0.1068, 0.0266, 0.7985], ["O", 0.4678, 0.791, 0.9577]]}, "structure_after_r2scan": {"lattice_angstrom": [[10.88, 0.0, 0.0], [0.0, 10.88, 0.0], [0.0, 0.0, 33.352]], "sites_fractional": [["Si", 0.031, 0.0219, 0.4071], ["Si", 0.2258, 0.24, 0.4083], ["Si", 0.0164, 0.4948, 0.4088], ["Si", 0.2982, 0.8017, 0.4147], ["Si", 0.5029, 0.0024, 0.3992], ["Si", 0.7096, 0.202, 0.4141], ["Si", 0.5172, 0.5296, 0.4125], ["Si", 0.731, 0.7311, 0.4107], ["Si", 0.1245, 0.373, 0.3636], ["Si", 0.3707, 0.1351, 0.3657], ["Si", 0.1389, 0.8769, 0.3688], ["Si", 0.3768, 0.6366, 0.3709], ["Si", 0.6219, 0.371, 0.3736], ["Si", 0.8697, 0.1207, 0.3703], ["Si", 0.6318, 0.8685, 0.3648], ["Si", 0.8777, 0.6214, 0.3707], ["Si", 0.9938, 0.2464, 0.327], ["Si", 0.252, 0.0028, 0.326], ["Si", 0.0031, 0.7501, 0.3293], ["Si", 0.2541, 0.5058, 0.328], ["Si", 0.5019, 0.2562, 0.3273], ["Si", 0.7534, 0.9991, 0.3263], ["Si", 0.4995, 0.7487, 0.3262], ["Si", 0.7496, 0.4961, 0.3297], ["Si", 0.125, 0.125, 0.2854], ["Si", 0.375, 0.375, 0.2854], ["Si", 0.125, 0.625, 0.2854], ["Si", 0.375, 0.875, 0.2854], ["Si", 0.625, 0.125, 0.2854], ["Si", 0.875, 0.375, 0.2854], ["Si", 0.625, 0.625, 0.2854], ["Si", 0.875, 0.875, 0.2854], ["Si", 0.0, 0.0, 0.2447], ["Si", 0.25, 0.25, 0.2447], ["Si", 0.0, 0.5, 0.2447], ["Si", 0.25, 0.75, 0.2447], ["Si", 0.5, 0.0, 0.2447], ["Si", 0.75, 0.25, 0.2447], ["Si", 0.5, 0.5, 0.2447], ["Si", 0.75, 0.75, 0.2447], ["Si", 0.125, 0.375, 0.2039], ["Si", 0.375, 0.125, 0.2039], ["Si", 0.125, 0.875, 0.2039], ["Si", 0.375, 0.625, 0.2039], ["Si", 0.625, 0.375, 0.2039], ["Si", 0.875, 0.125, 0.2039], ["Si", 0.625, 0.875, 0.2039], ["Si", 0.875, 0.625, 0.2039], ["Si", 0.0, 0.25, 0.1631], ["Si", 0.25, 0.0, 0.1631], ["Si", 0.0, 0.75, 0.1631], ["Si", 0.25, 0.5, 0.1631], ["Si", 0.5, 0.25, 0.1631], ["Si", 0.75, 0.0, 0.1631], ["Si", 0.5, 0.75, 0.1631], ["Si", 0.75, 0.5, 0.1631], ["Si", 0.125, 0.125, 0.1223], ["Si", 0.375, 0.375, 0.1223], ["Si", 0.125, 0.625, 0.1223], ["Si", 0.375, 0.875, 0.1223], ["Si", 0.625, 0.125, 0.1223], ["Si", 0.875, 0.375, 0.1223], ["Si", 0.625, 0.625, 0.1223], ["Si", 0.875, 0.875, 0.1223], ["Si", 0.0031, 0.9978, 0.0824], ["Si", 0.2452, 0.2537, 0.0816], ["Si", 0.9976, 0.5005, 0.0795], ["Si", 0.2499, 0.7509, 0.0805], ["Si", 0.4991, 0.0001, 0.0807], ["Si", 0.7489, 0.2512, 0.0807], ["Si", 0.5013, 0.5003, 0.0816], ["Si", 0.75, 0.7466, 0.0812], ["Si", 0.1221, 0.3768, 0.0378], ["Si", 0.3687, 0.1263, 0.0416], ["Si", 0.1242, 0.8745, 0.0391], ["Si", 0.3778, 0.6264, 0.0406], ["Si", 0.6233, 0.3758, 0.0388], ["Si", 0.8784, 0.1235, 0.0427], ["Si", 0.6235, 0.8707, 0.0406], ["Si", 0.8694, 0.6212, 0.0372], ["Si", 0.0168, 0.2241, 0.9996], ["Si", 0.2288, 0.0233, 0.9995], ["Si", 0.9762, 0.77, 0.9993], ["Si", 0.2704, 0.4876, 0.9998], ["Si", 0.4674, 0.2748, 0.0026], ["Si", 0.7745, 0.9767, 0.0047], ["Si", 0.5201, 0.729, 0.9982], ["Si", 0.7222, 0.5166, 0.9948], ["O", 0.2159, 0.391, 0.8245], ["O", 0.4294, 0.0961, 0.7603], ["Ga", 0.7863, 0.7071, 0.7436], ["O", 0.5757, 0.7712, 0.8426], ["Ga", 0.7246, 0.5399, 0.6392], ["O", 0.3598, 0.6914, 0.6871], ["O", 0.5863, 0.1029, 0.637], ["Ga", 0.9177, 0.8458, 0.4761], ["O", 0.4741, 0.2408, 0.69], ["O", 0.9878, 0.5233, 0.5623], ["O", 0.2733, 0.6613, 0.8272], ["O", 0.9464, 0.2962, 0.6046], ["Ga", 0.2787, 0.777, 0.5843], ["O", 0.3103, 0.4389, 0.6776], ["O", 0.3993, 0.2643, 0.8688], ["O", 0.6523, 0.896, 0.5776], ["O", 0.7757, 0.5606, 0.8733], ["O", 0.4413, 0.816, 0.5789], ["Ga", 0.8733, 0.3323, 0.4816], ["O", 0.4086, 0.9005, 0.8797], ["Ga", 0.6506, 0.6249, 0.8422], ["Ga", 0.9261, 0.8879, 0.6557], ["O", 0.5211, 0.5699, 0.5705], ["O", 0.652, 0.7133, 0.7061], ["O", 0.5613, 0.9817, 0.8111], ["O", 0.899, 0.0612, 0.8971], ["Al", 0.9095, 0.3215, 0.6545], ["Al", 0.947, 0.469, 0.7772], ["O", 0.0419, 0.2833, 0.6832], ["Ga", 0.6216, 0.4574, 0.7794], ["O", 0.2371, 0.7689, 0.907], ["Ga", 0.3517, 0.8606, 0.6757], ["O", 0.3967, 0.0965, 0.5898], ["O", 0.6788, 0.6436, 0.7843], ["O", 0.917, 0.9233, 0.5272], ["O", 0.0364, 0.0188, 0.6654], ["O", 0.5572, 0.2944, 0.7965], ["Al", 0.7541, 0.4168, 0.9021], ["O", 0.9858, 0.0681, 0.7468], ["Ga", 0.7372, 0.0349, 0.9148], ["Al", 0.5144, 0.3526, 0.8442], ["O", 0.9482, 0.2644, 0.9584], ["O", 0.7213, 0.4237, 0.596], ["O", 0.4068, 0.9073, 0.4223], ["Al", 0.4435, 0.1856, 0.6377], ["O", 0.7842, 0.4172, 0.7904], ["Ga", 0.9764, 0.2121, 0.908], ["O", 0.5402, 0.504, 0.8287], ["O", 0.6276, 0.6281, 0.4227], ["Al", 0.5516, 0.4395, 0.5968], ["O", 0.7627, 0.9333, 0.6665], ["O", 0.8616, 0.3146, 0.8773], ["O", 0.2381, 0.9152, 0.8061], ["Ga", 0.3524, 0.2499, 0.5639], ["Al", 0.9597, 0.5936, 0.6898], ["O", 0.1617, 0.8293, 0.5512], ["Ga", 0.5902, 0.1303, 0.7806], ["O", 0.1249, 0.1333, 0.4186], ["O", 0.2539, 0.7689, 0.4598], ["Ga", 0.9366, 0.6283, 0.8659], ["Ga", 0.4913, 0.668, 0.7248], ["Ga", 0.4725, 0.4082, 0.6906], ["O", 0.2906, 0.9762, 0.9584], ["O", 0.6214, 0.6249, 0.9845], ["O", 0.187, 0.3212, 0.5697], ["Ga", 0.835, 0.0257, 0.7728], ["O", 0.1241, 0.5842, 0.4251], ["O", 0.1222, 0.123, 0.9872], ["O", 0.9598, 0.416, 0.4453], ["O", 0.6906, 0.0812, 0.7357], ["O", 0.7624, 0.2345, 0.4581], ["O", 0.2296, 0.5531, 0.9588], ["Al", 0.8924, 0.9278, 0.8641], ["O", 0.9825, 0.3085, 0.7953], ["Ga", 0.6127, 0.8273, 0.7905], ["Ga", 0.2323, 0.2491, 0.8565], ["O", 0.9173, 0.7457, 0.6837], ["Ga", 0.8081, 0.8576, 0.5647], ["Ga", 0.8842, 0.6055, 0.5232], ["Al", 0.0444, 0.9274, 0.5617], ["Al", 0.9846, 0.1359, 0.6989], ["Al", 0.144, 0.6517, 0.9296], ["O", 0.8372, 0.1897, 0.677], ["O", 0.8637, 0.4788, 0.664], ["O", 0.264, 0.304, 0.4494], ["Al", 0.5666, 0.932, 0.8631], ["O", 0.0975, 0.445, 0.7526], ["O", 0.515, 0.2117, 0.9617], ["O", 0.9505, 0.9833, 0.8173], ["O", 0.6137, 0.3435, 0.8868], ["O", 0.959, 0.788, 0.8696], ["O", 0.7788, 0.7943, 0.4519], ["O", 0.0818, 0.5649, 0.8888], ["Al", 0.354, 0.8616, 0.93], ["O", 0.7719, 0.8603, 0.769], ["O", 0.5692, 0.4785, 0.6511], ["O", 0.9467, 0.2673, 0.5294], ["O", 0.2268, 0.2593, 0.7364], ["O", 0.5857, 0.0771, 0.891], ["O", 0.9398, 0.8741, 0.6008], ["O", 0.6913, 0.7001, 0.6255], ["Al", 0.1445, 0.3081, 0.7824], ["Ga", 0.2855, 0.8042, 0.8529], ["O", 0.2199, 0.5243, 0.5087], ["Ga", 0.2575, 0.5862, 0.6549], ["O", 0.8968, 0.5798, 0.7387], ["O", 0.1818, 0.165, 0.8089], ["O", 0.0284, 0.7149, 0.9581], ["Ga", 0.1799, 0.0386, 0.6324], ["O", 0.8052, 0.4571, 0.5142], ["O", 0.9962, 0.9613, 0.4494], ["Ga", 0.3649, 0.9392, 0.7683], ["Ga", 0.592, 0.7177, 0.574], ["Ga", 0.1523, 0.6459, 0.4746], ["O", 0.2437, 0.8777, 0.6323], ["O", 0.4708, 0.8023, 0.7594], ["O", 0.2966, 0.9616, 0.7162], ["Ga", 0.6943, 0.0898, 0.6801], ["O", 0.7114, 0.0429, 0.9664], ["O", 0.9917, 0.6948, 0.4918], ["O", 0.9961, 0.5648, 0.8172], ["O", 0.7322, 0.9103, 0.8759], ["O", 0.5188, 0.4998, 0.7358], ["O", 0.096, 0.0755, 0.5817], ["O", 0.601, 0.0967, 0.4222], ["O", 0.7607, 0.4578, 0.9517], ["O", 0.105, 0.5451, 0.6761], ["O", 0.8741, 0.8762, 0.9872], ["O", 0.4465, 0.3206, 0.6063], ["O", 0.416, 0.3228, 0.5219], ["Ga", 0.8385, 0.28, 0.8219], ["Ga", 0.1602, 0.498, 0.5607], ["O", 0.4508, 0.4957, 0.4539], ["O", 0.5107, 0.8808, 0.6552], ["O", 0.1349, 0.2073, 0.8956], ["Al", 0.0499, 0.2295, 0.5687], ["Ga", 0.8626, 0.3923, 0.5642], ["Ga", 0.5113, 0.2153, 0.9097], ["Ga", 0.1626, 0.3917, 0.7043], ["Ga", 0.5132, 0.9665, 0.6012], ["Al", 0.6558, 0.8099, 0.6632], ["O", 0.3702, 0.3804, 0.9877], ["O", 0.7646, 0.7047, 0.546], ["O", 0.7573, 0.1402, 0.8068], ["O", 0.2918, 0.1386, 0.6582], ["Ga", 0.3413, 0.4096, 0.483], ["O", 0.2396, 0.6082, 0.5992], ["Ga", 0.3389, 0.1479, 0.7156], ["Ga", 0.1596, 0.547, 0.8376], ["Ga", 0.1008, 0.0229, 0.7972], ["O", 0.4648, 0.7851, 0.9572]]}, "definitions": "The barrier for holes is the channel's valence edge less the insulator's, and that for electrons is the insulator's conduction edge less the channel's. By our own rule, the glass's valence edge passes over one filled level for every 20 anions, which in oxides usually puts it 0.2 to 0.7 eV under the highest, and with nitrogen can put it further. Its conduction edge passes over up to as many empty levels that are spread over fewer than ten atoms.", "notes_on_the_results": {"why_null": "Most of this design's stacks have no gap, so charge can cross their interfaces and pin the line-up. The mean barriers are left null, as are those of each stack with no gap."}, "run_times": ["r²SCAN and HSE06 on the channel's crystal in our DFT code (8 atoms): 26 s on 16 vCPUs (Intel Xeon).", "melt, quench and vibrations of the glass with PET-MAD, 6 runs (125 atoms): 1,262 to 3,240 s each on 4 vCPUs (AMD EPYC, Intel Xeon).", "r²SCAN relaxation of the glass in our DFT code, 6 runs (125 atoms): 113 to 561 s each on 16 vCPUs (AMD EPYC, Intel Xeon).", "levels of the glass in our DFT code, once with HSE06 and twice with dielectric-dependent PBE0, 6 runs (125 atoms): 274 to 1,217 s each on 16 vCPUs (AMD EPYC, Intel Xeon).", "melt and quench of the insulator on the channel with PET-MAD, 10 runs (239 atoms): 563 to 1,585 s each on 16 vCPUs (AMD EPYC, Intel Xeon).", "r²SCAN relaxation of the stack in our DFT code, 10 runs (239 atoms): 117 to 269 s each on 16 vCPUs (AMD EPYC, Intel Xeon)."]}